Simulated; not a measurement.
{"property": "energy of a planar fault in a random alloy", "host": "GaSb", "host_structure": "zinc-blende", "alloy": "Ga(1−x)In(x)Sb at x = 0.25", "fault": "intrinsic stacking fault on (1 1 1)", "series": ["The intrinsic stacking fault on (1 1 1) in zinc-blende Ga(1−x)In(x)Sb"], "definition": "The energy is the excess over the same cell before it slips, for each unit of area. It's the mean over six planes, each slipped in turn in its three directions, with no atoms changing places, and so with no segregation. The alloy is taken as random, in the host's structure, and needn't be stable so.", "method": "r²SCAN, with plane waves and PAW, in a leaning periodic cell of 144 atoms with no vacuum, and one fault in its 22 Å. The cell is a special quasirandom one of our own making, with as many guests in each plane, annealed so that their pairs, and the changes in those on slipping, are near a random alloy's. Its volume and atoms were relaxed. After each slip the atoms and the cell's height relaxed again. The plane waves faded out smoothly about a cutoff of 360 eV, with Gaussian smearing of 0.02 eV, and energies are taken to zero width. The k-mesh was 2×2×1, shifted off Γ. The DFT code's search for lower electronic states ran on each final structure, and included magnetic ones. HSE06 and PBEsol repeated every slip as single points on r²SCAN's structures, at 300 and 300 eV. The structures were scaled by 0.997 for PBEsol, which brings the pure host to that functional's own volume. There is no spin–orbit coupling, and no vibration or temperature. r²SCAN took 3 such cells, from different seeds, and the energy is their mean. The other methods took the first alone, and add r²SCAN's change from that to the mean. The details below are the first's.", "known_errors": "The changes from the pure host missed their check against six measured alloys, of Cu, Ag, Ni and Ge. All fell, as measured, but five fell too far, and the median error was 91% (19 mJ/m²). In Cu that can take the energy below zero, where the measured ones stay positive. The one semiconductor was GeSi, whose measured change is within its own error. Real alloys needn't be random. Denser k-meshes moved three metallic alloys' energies by about 2 mJ/m² or less, which is up to a third of a small one. Six pure metals in this short cell were within 3 mJ/m² of their own records, which is 16% for Ag. Dilute cells from different seeds can be alike, and then understate the error.", "fault_energy_mJ_per_m2": {"r2SCAN": 42.7, "HSE06": 38.3, "PBEsol": 41.0}, "agreement": "The methods agree on the sign. They span 4.4, or 11% of their mean size.", "by_cell_r2SCAN_mJ_per_m2": [42.9, 42.7, 42.6], "by_slip_mJ_per_m2": {"r2SCAN": [44.9, 42.8, 46.5, 42.6, 41.4, 41.9, 41.0, 42.9, 41.6, 44.5, 39.2, 45.8, 42.5, 40.9, 43.4, 41.9, 43.9, 44.7], "HSE06": [40.3, 38.3, 41.7, 38.2, 37.1, 37.6, 36.8, 38.4, 37.3, 39.9, 35.0, 41.2, 38.0, 36.7, 39.1, 37.4, 39.3, 40.1], "PBEsol": [42.9, 41.0, 44.3, 41.0, 39.8, 40.4, 39.5, 41.2, 40.1, 42.6, 37.8, 43.9, 40.8, 39.4, 41.8, 40.2, 42.0, 42.7]}, "standard_deviation_of_single_slips_r2SCAN_mJ_per_m2": 1.9, "at_the_fault_r2SCAN": {"on_the_coarser_mesh_mJ_per_m2": 42.9, "expansion_along_the_normal_ang": 0.032, "bonds_across_a_plane": {"Ga–Sb": {"count": 27.0, "mean_ang": 2.669}, "In–Sb": {"count": 9.0, "mean_ang": 2.815}}}, "before_the_slip_r2SCAN": {"a_ang": 6.239, "a_over_the_host's": 1.0174, "bonds_in_the_cell": {"Ga–Sb": {"count": 216.0, "mean_ang": 2.668}, "In–Sb": {"count": 72.0, "mean_ang": 2.808}}, "mean_bader_charges_e": {"Ga": 0.39, "In": 0.51, "Sb": -0.42}, "cell_ang": [[13.235, -7.641, 0.0], [0.0, 15.282, 0.0], [0.0, 0.0, 21.612]], "atoms_ang": ["Ga 2.215 1.277 0.417", "Ga 4.391 5.086 0.503", "Ga 6.527 1.199 0.475", "In 8.818 5.144 0.429", "In 11.030 1.274 0.414", "Ga 0.042 12.795 0.392", "Ga 2.314 8.962 0.493", "Ga 4.433 -2.567 0.420", "Ga 6.620 8.935 0.470", "Ga 8.770 -2.599 0.453", "Ga 11.020 -6.361 0.457", "In 0.017 5.055 0.466", "Sb 2.189 1.402 3.084", "Sb 4.414 5.105 3.173", "Sb 6.473 1.177 3.138", "Sb 8.785 5.209 3.230", "Sb 11.003 1.163 3.202", "Sb -0.136 12.800 3.048", "Sb 2.342 8.876 3.147", "Sb 4.513 -2.638 3.095", "Sb 6.657 8.908 3.145", "Sb 8.847 -2.577 3.134", "Sb 11.033 -6.325 3.153", "Sb 0.011 5.126 3.278", "Ga 4.377 2.581 4.021", "Ga 6.579 6.408 4.083", "In 8.740 2.534 4.106", "Ga 10.977 6.435 4.051", "In 0.035 10.184 4.077", "In 2.213 -1.270 3.993", "Ga 4.490 10.153 4.050", "Ga 6.654 -1.341 4.023", "Ga 8.821 -5.096 4.022", "Ga 11.011 -1.314 4.092", "Ga 0.003 2.586 4.021", "Ga 2.242 6.373 4.083", "Sb 4.415 2.647 6.688", "Sb 6.576 6.375 6.770", "Sb 8.767 2.529 6.909", "Sb 10.900 6.302 6.715", "Sb 0.002 10.192 6.884", "Sb 2.215 -1.432 6.796", "Sb 4.432 10.160 6.734", "Sb 6.760 -1.362 6.696", "Sb 8.747 -5.156 6.686", "Sb 11.038 -1.148 6.757", "Sb 0.128 2.604 6.666", "Sb 2.223 6.438 6.754", "In -0.044 -0.017 7.645", "Ga 2.253 3.911 7.604", "In 4.477 -0.015 7.633", "Ga 6.579 3.854 7.655", "Ga 8.833 -0.009 7.713", "Ga 10.994 3.791 7.652", "Ga 0.023 7.653 7.678", "Ga 2.248 11.363 7.682", "Ga 4.416 7.655 7.675", "Ga 6.612 -3.861 7.635", "Ga 8.766 7.639 7.615", "In 11.032 -3.813 7.651", "Sb -0.138 0.077 10.427", "Sb 2.207 3.948 10.282", "Sb 4.496 -0.086 10.435", "Sb 6.477 3.765 10.312", "Sb 8.828 -0.033 10.393", "Sb 11.016 3.707 10.292", "Sb 0.033 7.622 10.356", "Sb 2.332 11.374 10.335", "Sb 4.435 7.645 10.361", "Sb 6.636 -3.828 10.322", "Sb 8.797 7.774 10.294", "Sb 11.040 -3.793 10.466", "In 2.213 1.320 11.293", "Ga 4.393 5.122 11.249", "Ga 6.628 1.260 11.242", "In 8.777 5.115 11.227", "Ga 11.061 1.216 11.196", "In 0.029 12.700 11.281", "Ga 2.238 8.873 11.271", "Ga 4.454 -2.609 11.254", "Ga 6.599 8.950 11.238", "Ga 8.807 -2.571 11.232", "Ga 10.952 -6.307 11.327", "Ga 0.020 5.107 11.254", "Sb 2.179 1.256 14.098", "Sb 4.451 5.098 13.933", "Sb 6.527 1.346 13.894", "Sb 8.843 5.255 14.032", "Sb 11.156 1.333 13.858", "Sb -0.019 12.766 14.087", "Sb 2.222 8.886 13.959", "Sb 4.262 -2.623 13.914", "Sb 6.590 8.940 13.928", "Sb 8.795 -2.658 13.876", "Sb 11.023 -6.345 13.999", "Sb 0.141 5.010 13.915", "Ga 4.364 2.569 14.847", "Ga 6.611 6.428 14.826", "In 8.852 2.581 14.878", "Ga 11.044 6.439 14.923", "Ga 0.067 10.220 14.842", "Ga 2.178 -1.284 14.923", "Ga 4.389 10.177 14.838", "In 6.544 -1.297 14.856", "Ga 8.797 -5.131 14.843", "In 11.067 -1.307 14.838", "Ga -0.008 2.535 14.901", "Ga 2.264 6.337 14.793", "Sb 4.345 2.462 17.506", "Sb 6.739 6.431 17.484", "Sb 8.958 2.454 17.680", "Sb 11.040 6.417 17.586", "Sb 0.044 10.293 17.502", "Sb 2.189 -1.254 17.600", "Sb 4.400 10.324 17.515", "Sb 6.577 -1.265 17.671", "Sb 8.789 -5.067 17.517", "Sb 10.912 -1.356 17.657", "Sb -0.048 2.547 17.581", "Sb 2.233 6.226 17.442", "Ga -0.002 0.023 18.468", "Ga 2.198 3.748 18.411", "Ga 4.370 -0.022 18.492", "In 6.620 3.798 18.475", "Ga 8.774 -0.058 18.538", "Ga 11.092 3.869 18.417", "In 0.016 7.638 18.425", "Ga 2.211 11.517 18.475", "In 4.425 7.670 18.451", "Ga 6.618 -3.809 18.473", "Ga 8.862 7.717 18.426", "Ga 10.975 -3.878 18.470", "Sb 0.001 0.050 21.150", "Sb 2.306 3.762 21.089", "Sb 4.364 -0.040 21.166", "Sb 6.518 3.740 21.279", "Sb 8.702 -0.077 21.184", "Sb 11.141 3.909 21.062", "Sb 0.174 7.700 21.208", "Sb 2.235 11.477 21.170", "Sb 4.454 7.624 21.264", "Sb 6.589 -3.848 21.152", "Sb 8.808 7.780 21.098", "Sb 10.928 -3.867 21.137"]}, "run_times": ["r²SCAN relaxation of the perfect crystal, in the DFT code (2 atoms): 9 s on 8 vCPUs (AMD EPYC).", "r²SCAN relaxation and single point of the perfect alloy, in the DFT code, 3 runs (144 atoms): 596 to 1,562 s each on 16 vCPUs (AMD EPYC, AMD EPYC 9755).", "r²SCAN relaxation and single point of the alloy, slipped on one plane, in the DFT code, 54 runs (144 atoms): 367 to 3,628 s each on 16 vCPUs (AMD EPYC, AMD EPYC 9755, Intel Xeon).", "HSE06 single points on r²SCAN's structures, in the DFT code (144 atoms): 304 s on one H100.", "PBEsol search for the perfect crystal's volume, in the DFT code (2 atoms): 5 s on 8 vCPUs (AMD EPYC).", "PBEsol single points on r²SCAN's structures, in the DFT code, 19 runs (144 atoms): 115 to 731 s each on 16 vCPUs (AMD EPYC, AMD EPYC 9755, Intel Xeon, Intel Xeon 6975P-C, Intel Xeon Platinum 8488C)."]}